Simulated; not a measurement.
{"property": "adsorption energy", "adsorbate": "RuCp2", "adsorbate_name": "bis(cyclopentadienyl)ruthenium", "adsorbate_formula": "C10H10Ru", "surface": "bare θ-TaN(0001), ending in Ta", "series": ["Adsorption of compounds of Ru on bare θ-TaN(0001), ending in Ta, changing the ligands", "Adsorption of the compounds MCp2 on bare θ-TaN(0001), ending in Ta, changing the central atom M", "Adsorption of RuCp2 on the bare close-packed faces of TiN, TaN and WC, changing the compound"], "definition": "The energy of the slab with one adsorbate, less those of the relaxed clean slab and the free adsorbate, so that a negative one means binding. It has no zero-point, thermal or spin–orbit term.", "method": "Plane-wave PAW DFT, with a dipole correction and Gaussian smearing of 0.2 eV, extrapolated to none. r²SCAN+rVV10 relaxed the slabs at a cutoff of 570 eV with a shifted 2×2 mesh, and their energies are single points with a shifted 3×3 mesh. rev-vdW-DF2 and vdW-DF2 each relaxed the lowest structure and its references again, with no search of its own (so a looser form may be lower in it) and with the slab scaled to its own lattice, at 510 eV (570 for vdW-DF2). The free adsorbate is in a box, at Γ with 0.01 eV of smearing, relaxed from a conformer that the learned potential OrbMol chose. The DFT code's cutoffs are the middle of a smooth edge, and its single points have its search for lower electronic states. The slab's runs have no spin, and that with the adsorbate was tested for a magnetic state.", "slab": "The slab was cut from the bulk crystal, with 7 atomic layers, and Ta outermost on both sides. The lowest 3 are held at the bulk's places. Its cell has 48 Ta and 36 N, and one adsorbate on one side, which is 1.12 per nm².", "search": "The learned potential PET-MAD with D3 and another learned potential proposed poses from 240 starts and 48 further moves. DFT took a few steps in 14 trials, and went on to relax 3. The search was for the whole molecule, and didn't look for its reactions, whose products may lie much lower. A further search with PET-MAD, from 80 more starts, let the molecule's ligands slip on its metal, and DFT's trials include its best whole poses. Starts were put in contact, so a barrier may lie between the gas and a structure here.", "known_errors": "Against 5 measured energies of small molecules on RuO₂, IrO₂ and TiN, r²SCAN+rVV10 failed our check. It missed them by 0.47 eV on average (41% of their mean), mostly binding too strongly. The other methods' errors in the energies were 31% in rev-vdW-DF2, 17% in vdW-DF2 and 36% in RPBE. None of those adsorbates had Ru. Against the RPA on its own structures, on Cu, Ru, Mo and TiN, r²SCAN+rVV10 bound molecules more strongly by 0.42 eV on average (44%, in 38 cases), and atoms and radicals by 0.45 eV (12%, in 17). rev-vdW-DF2 did so by 21% and 13%. In 70 random cases, two searches that were at least as thorough as this one differed by over 0.05 eV in five (by up to 1.2 eV, or about 50%), and in a sixth only one of them found a minimum with the molecule whole. So a lower structure is missed in a few per cent or more. In 25 cases, 1.3 to 2 times the area moved the energy by 0.02 eV on average (1%), and 0.19 at most. On ten metallic faces two more held layers moved CO's and O's energies by 0.06 eV on average (2%), and by 0.13 at most.", "notes": ["A ligand has slipped or loosened, so that 6 of the molecule's 10 Ru–C bonds are still near a normal length.", "θ-TaN has the structure of WC, and isn't the usual hexagonal phase, ε. Barrier films are mostly cubic or amorphous.", "The energies here count from a higher, metastable form."], "doubts": ["Some of these results are doubtful; see the notes after them."], "adsorption_energy_eV": {"r²SCAN+rVV10": -5.76, "rev-vdW-DF2": -5.09, "vdW-DF2": -3.48}, "agreement": "The 3 functionals agree on the sign. They span 2.28 eV, or 40% of r²SCAN+rVV10's value.", "in_r²SCAN+rVV10": {"geometry": {"about": "A bond here is a distance within 0.4 Å of the sum of two covalent radii, or 0.3 Å with H.", "binding": "Its Ru is bonded to 3 Ta of the surface; 2 of its C are each bonded to 1 Ta of the surface; 2 of its C are each bonded to 2 Ta of the surface; 1 of its C is bonded to 3 Ta of the surface; 1 of its H is bonded to 1 Ta of the surface. Within the adsorbate 4 Ru–C bonds opened.", "bonds_to_the_surface": {"adsorbate Ru (which had bonds to 10 C) to surface Ta (which had 3 N among its neighbours)": {"ang": [2.54, 2.58, 2.74], "bond_index_ICOBI": [0.84, 0.79, 0.48]}, "adsorbate C (which had bonds to 2 C, 1 H and 1 Ru) to surface Ta (which had 3 N among its neighbours)": {"ang": [2.12, 2.19, 2.28, 2.33, 2.37, 2.37, 2.4, 2.43, 2.48], "bond_index_ICOBI": [0.63, 0.4, 0.46, 0.4, 0.31, 0.34, 0.32, 0.32, 0.26]}, "adsorbate H (which had bonds to 1 C) to surface Ta (which had 3 N among its neighbours)": {"ang": [2.24], "bond_index_ICOBI": [0.07]}}, "height_of_its_lowest_C_over_the_outermost_Ta_ang": 1.69, "its_most_changed_bonds_free_and_adsorbed_ang": {"Ru–C": [[2.177, 4.55], [2.177, 4.491], [2.178, 3.313], [2.177, 3.242]], "C–C": [[1.429, 1.57], [1.429, 1.556], [1.429, 1.555], [1.429, 1.512]], "C–H": [[1.079, 1.121], [1.079, 1.094], [1.079, 1.089], [1.079, 1.088]]}, "largest_move_in_the_slab_but_for_H_ang": {"Ta": 0.12}, "shortest_distance_to_its_periodic_images_ang": 2.0}, "parts_of_the_energy_eV": {"straining_the_slab": 0.3, "straining_the_adsorbate": 9.61, "between_its_periodic_images_without_the_slab": -0.03, "joining_the_two_in_those_shapes": -15.64}, "rVV10's_term_within_the_whole_eV": -1.12, "bader_charges_e": {"net_on_the_adsorbate's_atoms": -2.63, "at_its_closest_bonds_before_and_after": {"adsorbate Ru (which had bonds to 10 C)": [0.67, -0.27], "adsorbate C (which had bonds to 2 C, 1 H and 1 Ru)": [-0.11, -0.3], "adsorbate H (which had bonds to 1 C)": [0.04, -0.02], "surface Ta (which had 3 N among its neighbours)": [0.79, 1.0]}}, "dipole_of_the_free_adsorbate_debye": 0.0, "work_function_clean_and_covered_eV": [5.23, 3.52], "d_band_centre_of_the_clean_site_from_the_fermi_level_eV": {"Ta": 1.42}, "other_relaxed_structures": [{"binding": "Its Ru is bonded to 4 Ta of the surface; 4 of its C are each bonded to 2 Ta of the surface; 4 of its H are each bonded to 1 Ta of the surface. Within the adsorbate 2 Ru–C bonds opened.", "closest_bonds": ["adsorbate Ru (which had bonds to 10 C) to surface Ta (which had 3 N among its neighbours), 2.59 Å", "adsorbate Ru (which had bonds to 10 C) to surface Ta (which had 3 N among its neighbours), 2.68 Å"], "energy_from_the_same_zero_eV": -4.54}], "structure": {"about": "In Å, from the slab's nearest atom, with z along the outward normal.", "cell_ang": [[10.15, 0.0, 0.0], [-5.075, 8.79, 0.0], [0.0, 0.0, 30.0]], "adsorbate": ["Ru -4.56 1.50 1.93", "C -0.27 0.18 2.10", "C -1.70 0.00 1.64", "C -2.41 1.30 2.16", "C -1.38 2.40 1.77", "C -0.01 1.65 1.85", "H 0.05 -0.27 3.03", "H -2.19 -0.92 2.07", "H -2.43 1.25 3.24", "H -1.52 3.28 2.40", "H 0.76 2.09 2.47", "C -4.99 2.22 4.12", "C -4.87 0.80 4.18", "C -5.88 0.23 3.38", "C -6.65 1.31 2.83", "C -6.09 2.54 3.29", "H -4.33 2.94 4.60", "H -4.10 0.25 4.70", "H -6.06 -0.82 3.21", "H -7.62 1.16 2.35", "H -6.45 3.53 3.06"], "nearest_atoms_of_the_slab": ["Ta 0.00 0.00 0.00", "Ta -2.63 1.42 -0.02", "Ta -2.60 -1.49 -0.05", "Ta -0.03 2.91 -0.05", "Ta -7.54 1.46 -0.07", "Ta -5.16 2.98 -0.04", "Ta -5.15 -0.07 -0.03", "Ta -2.61 4.39 -0.03", "N -1.74 -0.02 -1.51", "N -1.73 2.91 -1.50", "N -4.27 1.45 -1.50", "N 0.84 1.45 -1.50", "Ta -7.66 4.43 -0.09", "Ta -7.64 -1.54 -0.07", "Ta -0.04 -2.95 -0.07", "Ta -0.06 5.83 -0.08"]}}, "as_the_other_functionals_relaxed_it": {"rev-vdW-DF2": {"lattice_longer_by_percent": 0.3, "bond_from_its_Ru_to_Ta_ang": 2.54}, "vdW-DF2": {"lattice_longer_by_percent": 2.7, "binding": "Its Ru is bonded to 3 Ta of the surface; 3 of its C are each bonded to 1 Ta of the surface; 1 of its C is bonded to 2 Ta of the surface; 1 of its C is bonded to 3 Ta of the surface. Within the adsorbate 4 Ru–C bonds opened.", "bond_from_its_Ru_to_Ta_ang": 2.58}}, "orbital_levels_from_the_vacuum_eV": {"about": "An empty level within 1.2 eV of the vacuum is left out.", "r²SCAN+rVV10": {"free_adsorbate": {"highest_filled": -4.82}}}, "notes_on_the_results": {"doubts": ["In r²SCAN+rVV10, the DFT code gave the warning unconfirmed_nonmagnetic_state for the slab with the adsorbate.", "It counts as whole, but has 4 Ru–C bonds stretched by over 18%, and so has gone part of the way to a reaction."]}, "runs_below": "They are those on the slab with its adsorbate, and any that ran out of memory. The references' had like inputs, and are left out with their warnings. The first steps were stopped after six on purpose, which the DFT code can call a failure.", "run_times": ["relaxations with a learned potential, and not DFT (105 atoms): 27 s on one shared H100.", "search for poses with the learned potential PET-MAD-S 1.6.0 and D3, 2 runs (105 atoms): 1,183 to 1,573 s each on 16 vCPUs (AMD EPYC).", "r²SCAN+rVV10 first steps from several poses in the DFT code, 4 runs (105 atoms): 613 to 3,663 s each on 8 vCPUs (AMD EPYC, Intel Xeon).", "r²SCAN+rVV10 relaxation, 4 runs (105 atoms): 300 to 887 s each on 8 vCPUs (AMD EPYC, Intel Xeon).", "r²SCAN+rVV10 single point (105 atoms): 7,629 s on 16 vCPUs (AMD EPYC).", "r²SCAN+rVV10 single point (105 atoms): 1,512 s on 8 vCPUs (Intel Xeon).", "run in the DFT code that needed more memory: 762 s on 8 vCPUs (AMD EPYC).", "rev-vdW-DF2 relaxation (105 atoms): 928 s on 8 vCPUs (Intel Xeon).", "rev-vdW-DF2 single point (105 atoms): 229 s on 8 vCPUs (Intel Xeon).", "vdW-DF2 relaxation (105 atoms): 989 s on 8 vCPUs (AMD EPYC).", "vdW-DF2 single point (105 atoms): 246 s on 8 vCPUs (Intel Xeon)."]}